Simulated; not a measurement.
{"formula": "Na2AlBr5", "space_group": "Cmcm", "property": "relaxed structure and formation energy", "method": {"name": "r²SCAN+rVV10", "program": "dft"}, "notes": ["The hull is built from a list of measured and predicted phases of these elements, in the same method. Most of those were relaxed by a learned potential and then loosely by DFT, which in a few left the potential's cell as it was.", "A label such as Br1 counts that element's sites, in the structure's order.", "The formation energy is relative to bcc Na, fcc Al and solid Br₂.", "Our list of phases has no other structure of this formula, so none was compared.", "The gap of a halide in r²SCAN+rVV10 is typically 25 to 35% too narrow, by our tests."], "values": {"formation_energy_eV_per_atom": -1.427, "energy_above_hull_meV_per_atom": 122, "cohesive_energy_eV_per_atom": 3.1, "band_gap_eV": 3.55, "gap_is_direct": true, "least_direct_gap_eV": 3.55, "density_g_per_cm3": 3.28, "volume_Å3_per_atom": 29.87, "magnetic_order": "none", "dimensions_of_bonding": 3, "is_polar": false, "nearest_neighbours_Å": {"Al–Br": 2.4, "Na–Br": 2.84}, "neighbours": {"Na": "6 Br at 2.84 to 3.21 Å", "Al": "6 Br (2 at 2.40, 2 at 2.49 and 2 at 2.78 Å) [AlBr₆ octahedron, uneven bonds]", "Br1": "2 Al at 2.78 Å and 2 Na at 2.93 Å", "Br2": "1 Al at 2.40 Å and 2 Na at 2.85 and 2.98 Å", "Br3": "1 Al at 2.49 Å and 3 Na (2 at 2.84 and 1 at 3.21 Å)"}, "lowest_mixture_of_other_formulas": [{"formula": "NaAlBr4", "space_group": "Pnma", "share_of_atoms": 0.75, "formation_energy_eV_per_atom": -1.466, "structure_is_from": "the Materials Project"}, {"formula": "NaBr", "space_group": "Fm-3m", "share_of_atoms": 0.25, "formation_energy_eV_per_atom": -1.8, "structure_is_from": "the Materials Project"}], "energy_above_that_mixture_meV_per_atom": 122}, "structure": {"cell": {"a": 5.558, "b": 13.266, "c": 12.963}, "sites": [["Na", "8f", 0, 0.1621, 0.0743], ["Al", "4c", 0, 0.8142, 0.25], ["Br", "4c", 0, 0.3012, 0.25], ["Br", "8f", 0, 0.0585, 0.6187], ["Br", "8f", 0, 0.3184, 0.6143]], "relaxed_in": "r²SCAN+rVV10", "before_relaxation": {"source": "a guess, made by putting other elements into a known structure and scaling its cell", "space_group": "Cmcm", "cell": {"a": 5.632, "b": 13.719, "c": 12.945}, "sites": [["Na", "8f", 0, 0.1624, 0.0722], ["Al", "4c", 0, 0.8158, 0.25], ["Br", "4c", 0, 0.2835, 0.25], ["Br", "8f", 0, 0.0517, 0.6089], ["Br", "8f", 0, 0.3158, 0.5989]]}}, "notes_on_the_results": {"notes": ["DFT reaches this structure both by itself and after a learned potential has taken the relaxation's first steps. No distortion of lower symmetry was looked for, except any that an order of spins or orbitals brings, so the crystal may be unstable against one.", "Through its 6 Br, Na shares edges with 3 Na and 3 Al, and corners with 3 Na (Na–Br–Na 102 to 156°) and 1 Al. Through its 6 Br, Al shares edges with 6 Na, and corners with 2 Na and 2 Al (Al–Br–Al 173°).", "No moments survive from a start with parallel spins.", "The band gap is direct, at Γ. The valence bands are as high at the zone-boundary point k = (0.5, 0.5, 0), to within 0.01 eV. Here k is in the reciprocal axes of the conventional cell."], "on_the_method": {"known_error": "On compounds with a large volume per atom in our tests, it missed measured formation enthalpies by 0.06 eV per atom and volumes by 1.7% on average. Its competing phases and elements may have used any of our builds. Put on one zero, their energies agreed within 0.13 meV per atom in nine of ten, but about one magnetic run in fifty ended in another state."}}, "run_times": {"relaxation_and_ground_state": ["The learned potential PET-MAD, first guess at the structure, which DFT may not use (16 atoms): 10 s on 4 vCPUs (Intel Xeon).", "r²SCAN+rVV10 single point, 2 runs (16 atoms, 24 k-points, spin-polarised): 24 to 28 s each on 4 vCPUs (Intel Xeon).", "r²SCAN+rVV10 single point (16 atoms, 80 k-points): 7 s on 16 vCPUs (Intel Xeon).", "r²SCAN+rVV10 relaxation, 2 runs (16 atoms, 6 steps): 4 s (16 k-points) and 14 s (24 k-points) on 16 vCPUs.", "r²SCAN+rVV10 single point with band energies (16 atoms, 24 k-points, bands at 49 k-points): 18 s on 16 vCPUs (Intel Xeon).", "r²SCAN+rVV10 single point with band energies (16 atoms, 24 k-points, bands at 9 k-points): 19 s on 4 vCPUs (Intel Xeon).", "Together these used 17 vCPU-minutes."]}}